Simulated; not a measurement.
{"formula": "Mg3Ag2Au2", "space_group": "C2/m", "property": "Bader charges", "method": {"name": "r²SCAN, with Bader's analysis of the density", "program": "our DFT code", "known_error": "In our tests on over 100 crystals, our DFT code's and VASP's mean charges of an element differed by 0.01 e in the median, and by about 0.3 e at most, in perchlorates, where our DFT code's match a calculation with all the electrons."}, "notes": ["A Bader charge is not an oxidation state: in a salt it's usually smaller, and in an alloy it also counts how the atoms share the space.", "Our own script averages the atoms' charges, and gives any maximum of the density on a bond between two like atoms of a non-metal or metalloid to those atoms.", "Electrons between the atoms, as in an electride, count as an atom's unless the density has a maximum there.", "The values leave out spin–orbit coupling."], "structure": {"cell": {"a": 8.018, "b": 4.579, "c": 7.228, "beta": 110.82}, "sites": [["Mg", "2a", 0, 0, 0], ["Mg", "4i", 0.4211, 0, 0.2676], ["Ag", "4i", 0.1422, 0, 0.4281], ["Au", "4i", 0.2852, 0, 0.8511]], "relaxed_in": "r²SCAN", "starting_structure": "a calculated one from the Alexandria database"}, "values": {"mean_charges_e": {"Mg": 1.58, "Ag": -0.69, "Au": -1.69}, "mean_basin_volumes_Å3": {"Mg": 6.0, "Ag": 23.4, "Au": 29.6}}, "ground_state": {"method": "r²SCAN", "program": "our DFT code", "energy_above_hull_meV_per_atom": 40, "magnetic_order": "none"}, "run_times": {"this_property": ["Our DFT code, r²SCAN single point with Bader charges (7 atoms, 726 k-points): 10 s on 16 vCPUs (AMD EPYC)."]}}